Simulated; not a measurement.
{"formula": "RbTl2ZnCl5", "space_group": "I4/mcm", "property": "effective masses", "method": {"name": "r²SCAN+rVV10 without spin–orbit coupling or phonons, as the bare bands' conductivity masses, averaged over each edge's carriers at 300 K", "program": "The DFT code and BoltzTraP2 26.3.1", "known_error": "Without spin–orbit coupling, masses in compounds of Tl, Pb, Bi, Po or At can be far off, and in our tests on two lead chalcogenides were about four times the measured ones or more."}, "notes": ["A carrier's mass is the harmonic mean over directions.", "The distance to the next band is the least at one k-point, among the states within 0.1 eV of the edge.", "Spin–orbit coupling on its heavy atoms can change the masses markedly.", "Spin–orbit coupling splits a degenerate valence top, and can make the holes' density-of-states mass lighter.", "Coordinates of k are in the reciprocal axes of the conventional cell.", "The remaining notes are on the crystal's structure and ground state.", "Without spin–orbit coupling, the gap in r²SCAN+rVV10 of a halide of Tl or Pb is typically about 10% too narrow.", "With spin–orbit coupling a gap in r²SCAN+rVV10 is usually too narrow, so it needn't be nearer the real one than the gap without."], "structure": {"cell": {"a": 8.321, "c": 14.403}, "sites": [["Rb", "4a", 0, 0, 0.25], ["Tl", "8h", 0.1576, 0.6576, 0], ["Zn", "4b", 0, 0.5, 0.25], ["Cl", "4c", 0, 0, 0], ["Cl", "16l", 0.1524, 0.6524, 0.3456]], "relaxed_in": "r²SCAN+rVV10", "starting_structure": "a calculated one from the Alexandria database"}, "values": {"electron_mass_mₑ": 0.66, "electron_masses_by_direction_mₑ": {"in the ab plane": 0.51, "along c": 1.5}, "electron_density_of_states_mass_mₑ": 0.74, "effective_density_of_conduction_states_at_300_K_per_cm3": 1.6e+19, "conduction_bottom_at": "zone-boundary point k = (0, 0, 1)", "distance_to_the_next_conduction_band_eV": 0.16, "hole_mass_mₑ": 1.1, "hole_masses_by_direction_mₑ": {"in the ab plane": 0.74, "along c": 15}, "hole_density_of_states_mass_mₑ": 3.4, "effective_density_of_valence_states_at_300_K_per_cm3": 1.6e+20, "valence_top_at": "zone-boundary point k = (0, 0, 1)", "distance_to_the_next_valence_band_eV": 0.0}, "ground_state": {"method": "r²SCAN+rVV10", "program": "dft", "energy_above_hull_meV_per_atom": 0, "magnetic_order": "none"}, "notes_on_the_results": {"notes": ["Two bands meet at the valence top, to within 5 meV."]}, "run_times": {"this_property": ["r²SCAN+rVV10 single point with band energies, 6 runs (18 atoms, 16 k-points): from 6 s (bands at 18 k-points) to 48 s (bands at 320 k-points) on 16 vCPUs, summing to 2.2 min.", "BoltzTraP2, band interpolation and Boltzmann transport (18 atoms, 5 bands, 597 irreducible k-points): 12 s on 4 vCPUs (Intel Xeon).", "Together these used 36 vCPU-minutes."]}}